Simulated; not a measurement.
{"formula": "FeI2", "space_group": "P-3m1", "property": "a calculation that gave no result", "of": "relaxed structure and ground state", "method": {"name": "r²SCAN", "program": "VASP 6.6.1", "in_general": "The crystal is relaxed with density functional theory in VASP, a plane-wave PAW code, using r²SCAN, a meta-GGA functional, with spin. DFT starts from a learned potential's guess (PET-MAD or PET-OMat) where that lies near the starting structure, and from the starting structure too where the guess goes far. A few collinear magnetic orders are tried wherever a moment survives, and the relaxation keeps the starting symmetry unless such an order lowers it. All this is at 0 K, for perfectly ordered crystals, without zero-point energy, spin–orbit coupling, a Hubbard U or long-range dispersion forces. VASP gives the energies, forces and stresses, and our own optimiser moves the atoms and the cell, with the stress corrected for the finite cutoff."}, "notes": ["Its times may leave out other runs that it had begun."], "structure": {"relaxed_in": null, "starting_structure": "a calculated one from the Materials Project", "before_relaxation": {"space_group": "P-3m1", "cell": {"a": 4.038, "c": 7.041}, "sites": [["Fe", "1a", 0, 0, 0], ["I", "2d", "1/3", "2/3", 0.2272]]}}, "notes_on_the_results": {"notes": ["The electrons settled in another state when the bands were calculated."]}, "run_times": {"this_calculation": ["VASP, r²SCAN single point, 14 runs: from 27 s (3 atoms, 196 k-points, light settings) to 33 min (6 atoms, 72 k-points, spin-polarised, light settings) on 4 vCPUs (Intel Xeon), summing to 81 min.", "VASP, r²SCAN single point, 2 runs (12 atoms, 48 k-points, spin-polarised, light settings): 4.9 to 5.4 min each on 16 vCPUs.", "The learned potential PET-OMat, finite-difference Hessian to precondition DFT's relaxation, 10 runs: from 8 s (6 atoms) to 11 s (12 atoms) on 4 vCPUs, summing to 95 s.", "VASP, r²SCAN relaxation, 10 runs (spin-polarised): from 7.0 min (3 atoms, 1,352 k-points, 3 steps) to 40 min (12 atoms, 36 k-points, 6 steps) on 16 vCPUs, summing to 3.0 h.", "VASP, r²SCAN single point, with its SCF unconverged, 2 runs (6 atoms, 72 k-points, spin-polarised, light settings): 2.1 to 2.2 h each on 4 vCPUs (Intel Xeon).", "VASP, check of an input that wasn't run, unfinished: 2 s on 4 vCPUs (Intel Xeon).", "VASP, r²SCAN single point with band energies, 3 runs (6 atoms, 144 k-points, spin-polarised): from 7.9 min to 9.9 min (both of those: bands at 117 k-points) on 16 vCPUs (AMD EPYC), summing to 26 min.", "Together these used 80 vCPU-hours."]}}